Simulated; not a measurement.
{"formula": "ZnS", "space_group": "P3m1", "property": "Bader charges", "method": {"name": "r²SCAN, with Bader's analysis of the density", "program": "our DFT code", "known_error": "In our tests on over 100 crystals, our DFT code's and VASP's mean charges of an element differed by 0.01 e in the median, and by about 0.3 e at most, in perchlorates, where our DFT code's match a calculation with all the electrons."}, "notes": ["A Bader charge is not an oxidation state: in a salt it's usually smaller, and in an alloy it also counts how the atoms share the space.", "Our own script averages the atoms' charges, and gives any maximum of the density on a bond between two like atoms of a non-metal or metalloid to those atoms.", "The remaining notes are on the crystal's structure and ground state.", "The gap in r²SCAN is typically 20 to 30% too narrow, by our tests."], "structure": {"cell": {"a": 3.81, "c": 56.043}, "sites": [["Zn", "1a", 0, 0, 0], ["Zn", "1a", 0, 0, 0.1112], ["Zn", "1a", 0, 0, 0.2224], ["Zn", "1a", 0, 0, 0.389], ["Zn", "1a", 0, 0, 0.5002], ["Zn", "1a", 0, 0, 0.6667], ["Zn", "1a", 0, 0, 0.8334], ["Zn", "1b", "1/3", "2/3", 0.0556], ["Zn", "1b", "1/3", "2/3", 0.2779], ["Zn", "1b", "1/3", "2/3", 0.4446], ["Zn", "1b", "1/3", "2/3", 0.6112], ["Zn", "1b", "1/3", "2/3", 0.7778], ["Zn", "1b", "1/3", "2/3", 0.889], ["Zn", "1c", "2/3", "1/3", 0.1668], ["Zn", "1c", "2/3", "1/3", 0.3334], ["Zn", "1c", "2/3", "1/3", 0.5557], ["Zn", "1c", "2/3", "1/3", 0.7223], ["Zn", "1c", "2/3", "1/3", 0.9445], ["S", "1a", 0, 0, 0.0696], ["S", "1a", 0, 0, 0.1808], ["S", "1a", 0, 0, 0.3473], ["S", "1a", 0, 0, 0.4585], ["S", "1a", 0, 0, 0.6251], ["S", "1a", 0, 0, 0.7917], ["S", "1a", 0, 0, 0.9584], ["S", "1b", "1/3", "2/3", 0.0139], ["S", "1b", "1/3", "2/3", 0.2363], ["S", "1b", "1/3", "2/3", 0.4029], ["S", "1b", "1/3", "2/3", 0.5696], ["S", "1b", "1/3", "2/3", 0.7361], ["S", "1b", "1/3", "2/3", 0.8473], ["S", "1c", "2/3", "1/3", 0.1251], ["S", "1c", "2/3", "1/3", 0.2918], ["S", "1c", "2/3", "1/3", 0.514], ["S", "1c", "2/3", "1/3", 0.6806], ["S", "1c", "2/3", "1/3", 0.9029]], "relaxed_in": "r²SCAN", "starting_structure": "a calculated one from the Materials Project"}, "values": {"mean_charges_e": {"Zn": 0.97, "S": -0.97}, "mean_basin_volumes_Å3": {"Zn": 13.1, "S": 26.0}}, "ground_state": {"method": "r²SCAN", "program": "our DFT code", "energy_above_hull_meV_per_atom": 0, "magnetic_order": "none"}, "run_times": {"this_property": ["Our DFT code, r²SCAN single point with Bader charges (36 atoms, 100 k-points): 28 s on 16 vCPUs (AMD EPYC)."]}}